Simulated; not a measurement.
{"formula": "SrH2", "space_group": "Pnma", "property": "relaxed structure and ground state", "method": {"name": "vdW-DF3-opt2", "program": "VASP 6.6.1", "in_general": "The crystal is relaxed with density functional theory in VASP, a plane-wave PAW code, using vdW-DF3-opt2, a nonlocal van der Waals functional, with spin. DFT starts from a learned potential's guess (PET-MAD or PET-OMat) where that lies near the starting structure, and from the starting structure too where the guess goes far. A few collinear magnetic orders are tried wherever a moment survives, and the relaxation keeps the starting symmetry unless such an order lowers it. All this is at 0 K, for perfectly ordered crystals, without zero-point energy, spin–orbit coupling or a Hubbard U. VASP gives the energies, forces and stresses, and our own optimiser moves the atoms and the cell, with the stress corrected for the finite cutoff."}, "values": {"volume_Å3_per_atom": 14.5, "density_g_per_cm3": 3.42, "formation_energy_eV_per_atom": -0.65, "band_gap_eV": 3.14, "least_direct_gap_eV": 3.87, "magnetic_order": "none"}, "structure": {"cell": {"a": 6.287, "b": 3.815, "c": 7.253}, "sites": [["Sr", "4c", 0.2397, 0.25, 0.112], ["H", "4c", 0.3545, 0.25, 0.4281], ["H", "4c", 0.4728, 0.25, 0.8208]], "relaxed_in": "vdW-DF3-opt2", "starting_structure": "a measured one, of the deuterated compound, from the Crystallography Open Database", "before_relaxation": {"space_group": "Pnma", "cell": {"a": 6.361, "b": 3.857, "c": 7.303}, "sites": [["Sr", "4c", 0.2393, 0.25, 0.1105], ["H", "4c", 0.37, 0.25, 0.42], ["H", "4c", 0.45, 0.25, 0.83]]}}, "measured": ["Measured at 293 K: a = 6.361 Å, b = 3.857 Å and c = 7.303 Å (European Journal of Solid State and Inorganic Chemistry 33, 453, 1996; COD 4030810). That crystal had deuterium in place of hydrogen. The relaxed volume is 2.9% smaller. In the measured cell, the relaxed fractional coordinates put every atom but H within 0.02 Å of its measured place, and every H within 0.16 Å."], "notes_on_the_results": {"notes": ["Relaxed SrH₂: space group Pnma, 12 atoms in the primitive cell, 14.50 Å³ per atom, 3.42 g/cm³", "Neighbours: Sr has 9 H at 2.40 to 2.78 Å. H1 has 4 Sr (3 at 2.40 and 1 at 2.44 Å). H2 has 5 Sr (1 at 2.57, 2 at 2.67 and 2 at 2.78 Å). The shortest Sr–Sr distance is 3.73 Å.", "DFT ends in this structure both from the starting structure and from a learned potential's guess.", "Formation energy: −0.650 eV per atom, from fcc Sr (space group Fm-3m) and H₂ molecules.", "Magnetism: no moments survive from a start with parallel spins.", "Band gap (vdW-DF3-opt2): 3.14 eV, indirect, from Γ to a point near k = (0.46, 0.36, 0). The least direct gap is 3.87 eV, at a point near k = (0, 0, 0.27). Here k is in the reciprocal axes of the conventional cell."]}, "run_times": {"this_calculation": ["VASP, vdW-DF3-opt2 single point, 3 runs (12 atoms): from 34 s to 39 s (both of those: 45 k-points, spin-polarised, light settings) on 16 vCPUs, summing to 1.8 min.", "The learned potential PET-OMat, finite-difference Hessian to precondition DFT's relaxation, 2 runs (12 atoms): 8 to 9 s each on 4 vCPUs (Intel Xeon).", "VASP, vdW-DF3-opt2 relaxation, 2 runs (12 atoms): 62 s (45 k-points, 3 steps) and 74 s (24 k-points, 4 steps) on 16 vCPUs (AMD EPYC).", "VASP, vdW-DF3-opt2 single point with band energies (12 atoms, 54 k-points, bands at 119 k-points): 60 s on 16 vCPUs (AMD EPYC).", "Together these used 82 vCPU-minutes."]}}